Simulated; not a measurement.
{"formula": "Mn3O2F4", "space_group": "C2", "property": "magnetic ground state among collinear orders", "method": {"name": "r²SCAN+U (U = 1.7 eV on Mn)", "program": "dft", "known_error": "On oxides and halides with a U in our tests, it told rightly whether a magnet has a net moment or is an antiferromagnet in 158 of 184, missed measured ordered moments by 0.3 μB on average, and gave an order to 10 of 11 that really have none. Its competing phases and elements may have used any of our builds. Put on one zero, their energies agreed within 0.13 meV per atom in nine of ten, but about one magnetic run in fifty ended in another state."}, "notes": ["The moments are spins alone, and a site's is that within a sphere whose radius is about 0.4 of its atom's shortest bond.", "A label such as Mn1 counts that element's sites, in the structure's order.", "The polarisation is averaged over about 0.1 eV."], "caution": "Some of these results are doubtful; see the notes after them.", "structure": {"cell": {"a": 9.429, "b": 6.369, "c": 7.71, "beta": 114.12}, "sites": [["Mn", "2a", 0, 0, 0], ["Mn", "2b", 0, 0.0083, 0.5], ["Mn", "4c", 0.1557, 0.5004, 0.1572], ["Mn", "4c", 0.1716, 0.4689, 0.6714], ["O", "2a", 0, 0.3035, 0], ["O", "2a", 0, 0.6966, 0], ["O", "4c", 0.1803, 0.1803, 0.6782], ["F", "4c", 0.0625, 0.4808, 0.3778], ["F", "4c", 0.1016, 0.9883, 0.2993], ["F", "4c", 0.1763, 0.7809, 0.6754], ["F", "4c", 0.2285, 0.9917, 0.0392]], "relaxed_in": "r²SCAN+U (U = 1.7 eV on Mn)", "starting_structure": "a calculated one from the Materials Project"}, "values": {"magnetic_order": "ferromagnetic", "kind_of_order_is_decided_in_this_method": false, "net_moment_μB_per_formula_unit": 13.0, "magnetisation_T": 1.43, "site_moments_μB": {"Mn1": 3.69, "Mn2": 4.03, "Mn3": 3.58, "Mn4": 3.55, "O1": -0.06, "O2": -0.09, "O3": -0.08, "F1": 0.07, "F2": 0.07, "F4": 0.06}, "spin_polarisation_at_fermi_level_percent": 100, "whole_band_gap_of_the_insulating_spin_eV": 4.87, "list_of_orders": [{"order": "parallel spins", "energy_meV_per_magnetic_atom": 0}, {"order": "spins opposed in none of the Mn3–Mn3 pairs at 2.95 Å, none of the Mn4–Mn4 pairs at 3.24 Å, none of the Mn2–Mn3 pairs at 3.24 Å, none of the Mn1–Mn3 pairs at 3.51 Å, none of the Mn3–Mn4 pairs at 3.75 Å, all at 3.82 Å and all of the Mn2–Mn4 pairs at 3.84 Å", "energy_meV_per_magnetic_atom": 6.5}, {"order": "spins opposed in none of the Mn3–Mn3 pairs at 2.95 Å, all of the Mn4–Mn4 pairs at 3.24 Å, half of the Mn2–Mn3 pairs at 3.24 Å, none of the Mn1–Mn3 pairs at 3.51 Å, none of the Mn3–Mn4 pairs at 3.75 Å, none at 3.82 Å and half of the Mn2–Mn4 pairs at 3.84 Å", "energy_meV_per_magnetic_atom": 14.2}, {"order": "spins opposed in all of the Mn3–Mn3 pairs at 2.95 Å, none of the Mn4–Mn4 pairs at 3.24 Å, none of the Mn2–Mn3 pairs at 3.24 Å, half of the Mn1–Mn3 pairs at 3.51 Å, none of the Mn3–Mn4 pairs at 3.75 Å, half at 3.82 Å and none of the Mn2–Mn4 pairs at 3.84 Å", "energy_meV_per_magnetic_atom": 24}]}, "ground_state": {"method": "r²SCAN+U", "program": "dft", "energy_above_hull_meV_per_atom": 49}, "notes_on_the_results": {"notes": ["By their coarse meshes of k-points, the list's energies can be several meV off.", "Another structure of this formula, one from the Materials Project in space group P4_2/mnm, lies 19 meV per atom below the crystal.", "This is the lowest state found from 20 collinear starts. The list's distances and energies, per Mn, are from rougher runs with fewer k-points, on the structure relaxed from parallel spins. The list leaves out further states, from +30 up.", "The electrons with a U may settle in several states, and this is the lowest that a search found in this cell.", "It is a half-metal, with its gap in the minority spin.", "The crystal comes out as a metal with its U, which suits insulators: a U favours moments, and an order of charges or orbitals that would open a gap can be missed."]}}